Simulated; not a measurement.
{"formula": "Ra2SrPaO6", "space_group": "C2/m", "property": "electric field gradients and quadrupole couplings", "method": {"name": "r²SCAN", "program": "dft", "known_error": "In our tests on 74 crystals, none a known magnet or with a U, 83 quadrupole couplings lay typically 10% from the measured ones, but small ones can be far off, and in four salts with nearly degenerate d orbitals Fe's Mössbauer splittings were mostly 1.6 to 3 times too large."}, "notes": ["The gradients are for atoms at rest. Vzz is the tensor's principal value of largest size. A coupling is the size of eQVzz/h, for the isotope's tabulated quadrupole moment Q (Stone, IAEA, INDC(NDS)-0833, 2021). A site's number counts its element's sites in the structure's order.", "Spin–orbit coupling is left out, which can move the gradients at and beside Pa. In our tests it moved some heavy elements' by next to nothing, and Bi's in Bi₂Se₃ by over half.", "We haven't compared a gradient at Ra with measurement, so the known error doesn't cover it.", "The gradients are those of the magnetic state, whose order, uneven filling of the orbitals or slight distortion can give a site a gradient or an asymmetry that the structure's symmetry forbids. Where it makes a site's atoms differ, the largest is given. An NQR line leaves out the hyperfine field of that order, which would split it.", "The remaining notes are on the crystal's structure and ground state.", "Nearly all the compounds of Ra from which the hull is built are copies of like elements' compounds, so a missing competing phase is likelier than usual.", "Few compounds of Pa have been made, so a missing competing phase is likelier than usual.", "Without a U, r²SCAN can turn an insulating oxide or halide with moments into a metal.", "r²SCAN can give a metal moments that are too large, or that the real one lacks, and can choose the wrong order."], "caution": "Some of these results are doubtful; see the notes after them.", "structure": {"cell": {"a": 11.101, "b": 6.32, "c": 6.447, "beta": 125.32}, "sites": [["Ra", "4i", 0.2516, 0, 0.762], ["Sr", "2a", 0, 0, 0], ["Pa", "2d", 0, 0.5, 0.5], ["O", "4i", 0.269, 0, 0.3474], ["O", "8j", 0.0491, 0.2668, 0.7814]], "relaxed_in": "r²SCAN", "starting_structure": "a guess, made by putting other elements into another crystal's structure, with its cell estimated from like compounds, by learned potentials and a fit to DFT's volumes"}, "values": {"sites": {"Ra": {"Vzz_1e21_V_per_m2": 13.1, "asymmetry": 0.92}, "Sr": {"Vzz_1e21_V_per_m2": -2.2, "asymmetry": 0.15, "isotope": "87Sr", "quadrupole_coupling_size_MHz": 16.2, "highest_NQR_line_MHz": 2.7}, "Pa": {"Vzz_1e21_V_per_m2": null}, "O1": {"Vzz_1e21_V_per_m2": 2.87, "asymmetry": 0.38, "Vzz_axis": "along a", "isotope": "17O", "quadrupole_coupling_size_MHz": 1.78, "highest_NQR_line_MHz": 0.519}, "O2": {"Vzz_1e21_V_per_m2": 2.18, "asymmetry": 0.1, "Vzz_axis": "at 30° to its shortest bond (to Pa)", "isotope": "17O", "quadrupole_coupling_size_MHz": 1.35, "highest_NQR_line_MHz": 0.404}}}, "ground_state": {"method": "r²SCAN", "program": "dft", "energy_above_hull_meV_per_atom": 8, "magnetic_order": "ferromagnetic", "kind_of_order_is_decided_in_this_method": false}, "notes_on_the_results": {"notes": ["In 10²¹ V/m², Vzz comes out as +65.0 (asymmetry 0.09) at Pa. That isn't given as a value, since the f shell may be partly filled, and this calculation can't be relied on for which of its orbitals are filled.", "By Löwdin's projections, O1's p orbital along the axis of Vzz holds 1.53 electrons, and the two across it 1.65 each on average; O2's p orbital along the axis of Vzz holds 1.54 electrons, and the two across it 1.64 each on average. These counts move charge from anions to cations, so they compare only between sites with like neighbours, and to about 0.03 electron. In our tests an imbalance of under 0.2 electron followed the gradient poorly.", "At Ra and Sr, a coarser mesh of k-points may change the gradient by up to a quarter, or by 0.04 × 10²¹ V/m² where it is small.", "Where the asymmetry is near 1, Vzz's sign and axis say little.", "The remaining notes are on the crystal's structure and ground state.", "The crystal's relaxation began in space group P2_1/c with 20 atoms in the primitive cell, and ended within 0.03 Å of the higher symmetry of space group C2/m.", "The magnetic order is undecided, since the lowest states are too close to rank with confidence.", "Spin–orbit coupling takes the ground state's density of states at the Fermi level from 0.37 to 0.53 per eV per atom. So large a change may come from a sharp peak, and is then unreliable.", "Spin–orbit coupling takes the ground state's largest spin moment from 0.15 to 0.10 μB."]}, "run_times": {"this_property": ["r²SCAN single point with electric field gradients, 2 runs (20 atoms, spin-polarised): 2.1 min (240 k-points) and 5.1 min (490 k-points) on 16 vCPUs (Intel Xeon).", "r²SCAN single point (20 atoms, 240 k-points, spin-polarised): 57 s on 16 vCPUs (AMD EPYC).", "Together these used 2.2 vCPU-hours."]}}